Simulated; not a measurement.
{"formula": "C8H14INO2Si", "space_group": "P2_1", "property": "refractive index and optical absorption", "method": {"name": "r²SCAN+rVV10 by independent particles, moved to HSE06's gap, without excitons, local fields, phonons or spin–orbit coupling", "program": "dft", "known_error": "In our tests on three crystals of molecules or rare-gas atoms the refractive index was 6 to 9% too high, partly because their relaxed cells are denser than the measured ones."}, "notes": ["Local fields, which are strong in a molecule or a molecular ion, would lower the index most along its bonds, and can halve the birefringence, though they hardly changed a carbonate's. If p, d or f levels of I form a band edge, spin–orbit coupling mixes them, which can brighten a weak or forbidden transition, though not one that parity forbids.", "The onsets rest on HSE06's gap, which is too narrow in such crystals, and leave out excitons, which lower a real edge and so take back much of that error, or reverse it. In our two tests, that gap lay 0.3 and 0.4 eV above the measured edge of absorption.", "Coordinates of k are in the reciprocal axes of the conventional cell.", "The remaining notes are on the crystal's structure and ground state.", "In a crystal of molecules, the gap in r²SCAN+rVV10 was typically 35 to 45% narrower than by G₀W₀ in our tests.", "With spin–orbit coupling a gap in r²SCAN+rVV10 is usually too narrow, so it needn't be nearer the real one than the gap without."], "caution": "Some of these results are doubtful; see the notes after them.", "structure": {"cell": {"a": 8.27, "b": 7.177, "c": 9.477, "beta": 101.81}, "sites": [["N", "2a", 0.1457, 0.0036, 0.2636], ["H", "2a", 0.0775, 0.1388, 0.0654], ["H", "2a", 0.0819, 0.8927, 0.0563], ["H", "2a", 0.064, 0.0242, 0.5889], ["H", "2a", 0.1569, 0.8189, 0.5429], ["H", "2a", 0.1922, 0.8393, 0.8324], ["H", "2a", 0.21, 0.1672, 0.8601], ["H", "2a", 0.302, 0.2111, 0.537], ["H", "2a", 0.3374, 0.7629, 0.9852], ["H", "2a", 0.3463, 0.2688, 0.0083], ["H", "2a", 0.379, 0.7271, 0.8117], ["H", "2a", 0.3905, 0.2867, 0.8339], ["H", "2a", 0.3837, 0.0306, 0.6575], ["H", "2a", 0.4325, 0.8344, 0.4569], ["H", "2a", 0.4666, 0.5476, 0.551], ["Si", "2a", 0.1734, 0.5037, 0.8579], ["C", "2a", 0.0468, 0.0108, 0.1158], ["C", "2a", 0.0623, 0.9877, 0.369], ["C", "2a", 0.1461, 0.9697, 0.5217], ["C", "2a", 0.2812, 0.7296, 0.8737], ["C", "2a", 0.2914, 0.2859, 0.8944], ["C", "2a", 0.3163, 0.0599, 0.5484], ["C", "2a", 0.3213, 1.0017, 0.2866], ["C", "2a", 0.4117, 0.9844, 0.4397], ["O", "2a", 0.0957, 0.4859, 0.6665], ["O", "2a", 0.3852, 0.0079, 0.1833], ["I", "2a", 0.2003, 0.5106, 0.244]], "relaxed_in": "r²SCAN+rVV10", "starting_structure": "a measured one from the Crystallography Open Database"}, "values": {"refractive_index_at_long_wavelengths": 1.71, "electronic_permittivity": 2.93, "refractive_index_at_589_nm": 1.74, "refractive_index_at_589_nm_by_polarisation": {"along b": 1.67, "at 51° from a": 1.74, "at 39° from c": 1.82}, "birefringence_at_long_wavelengths": 0.134, "birefringence_at_589_nm": 0.149, "abbe_number": 30, "onset_of_direct_absorption_at_1_per_μm_eV": 3.48, "onset_above_band_gap_eV": 0.12, "onset_of_direct_absorption_at_10_per_μm_eV": 5.38, "direct_absorption_at_589_nm_per_μm": 0, "efficiency_of_an_ideal_solar_cell_0.5_μm_thick_by_direct_absorption_percent": 1.1}, "ground_state": {"method": "r²SCAN+rVV10", "program": "dft", "energy_above_hull_meV_per_atom": 242, "magnetic_order": "none"}, "notes_on_the_results": {"notes": ["Every transition is moved up by 0.80 eV, which makes the least direct gap 3.38 eV, as in HSE06. That is also its band gap, to within 0.02 eV.", "The transition across r²SCAN+rVV10's least direct gap, at the zone-boundary point k = (0, 0, 0.5), is forbidden or nearly so: its Kane energy 2|p|²/m is under 0.01 eV. The first transition at that point whose mean Kane energy is 1 eV or more lies 2.54 eV higher.", "The polarisations' onsets lie close together: their spread, from where one reaches 1 per μm to where all do, is 0.05 eV.", "Up to 10 eV, the mean ε₂, smoothed by 0.1 eV, has 5 peaks, of which the lowest in energy and the most prominent are 0.39 at 3.6 eV, 1.9 at 5.7 eV, 3.6 at 6.4 eV and 3.0 at 8.8 eV.", "Spin–orbit coupling, which is left out, narrows the least direct gap by 0.24 eV, and may move the onsets by as much."]}, "run_times": {"this_property": ["HSE06 single point with band energies (54 atoms, 18 k-points, bands at 6 k-points): 86 s on 16 vCPUs (Intel Xeon).", "r²SCAN+rVV10 single point with independent-particle optics (54 atoms, 36 k-points, 18-point k-mesh for the optics, 216 bands, k·p interpolation between the k-points): 32 s on 16 vCPUs (AMD EPYC).", "r²SCAN+rVV10 single point with independent-particle optics (54 atoms, 36 k-points, 1 k-point for the optics, 76 empty bands): 35 s on 16 vCPUs (AMD EPYC).", "Together these used 41 vCPU-minutes."]}}